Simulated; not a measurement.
{"formula": "SrMnAsF", "space_group": "P4/nmm", "property": "altermagnetism and spin splitting", "method": {"name": "r²SCAN", "program": "dft", "known_error": "Its classing of a given order agreed with a second analysis for all 137 antiferromagnets in our tests, so it is as sure as the calculated order and structure."}, "notes": ["In the calculated order, spins are opposed in all of the Mn–Mn pairs at 2.92 Å and in none at 4.13 Å. The real crystal's pattern can be another.", "The remaining notes are on the crystal's structure and ground state.", "r²SCAN can choose the wrong magnetic order, or give one to a crystal that really has none."], "caution": "The crystal's structure or ground state is in some doubt; see the notes after the results.", "structure": {"origin_choice": 2, "cell": {"a": 4.129, "c": 9.104}, "sites": [["Sr", "2c", 0.25, 0.25, 0.3485], ["Mn", "2a", 0.75, 0.25, 0], ["As", "2c", 0.25, 0.25, 0.835], ["F", "2b", 0.75, 0.25, 0.5]], "relaxed_in": "r²SCAN", "starting_structure": "a calculated one from the Open Quantum Materials Database"}, "values": {"is_altermagnet": false, "largest_spin_moment_within_a_sphere_μB": 3.93}, "ground_state": {"method": "r²SCAN", "program": "dft", "energy_above_hull_meV_per_atom": 0, "magnetic_order": "antiferromagnetic"}, "notes_on_the_results": {"notes": ["It isn't an altermagnet, since an inversion takes one spin's atoms to the other's, which makes the two spins' bands the same at every k-point. None of the orders that were searched is one.", "The remaining notes are on the crystal's structure and ground state.", "Without a U, the gap in r²SCAN of a compound with moments on an open d shell can be several times too narrow."]}}